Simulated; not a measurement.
{"subject": "Diffusion of one Ru adatom on monolayer 1T-PtS₂", "series": ["Adatoms on monolayer 1T-PtS₂, in which the adatom changes", "Ru adatoms on free-standing monolayers, in which the monolayer changes"], "substrate": "The cell has Pt₁₆S₃₂ and one adatom, in 14.09 × 14.09 Å at 60°, and is 18.0 Å high. The sheet is free-standing, with no atom held, and its unstrained r²SCAN+rVV10 lattice constant is 3.523 Å. The clean slab was relaxed in each semilocal method, also from one random shake, which found nothing lower by over 0.02 eV.", "method": {"r²SCAN+rVV10": "Plane-wave PAW in the DFT code, with a cutoff of 570 eV (the middle of a smooth one), 2 × 2 k-points centred on Γ, Gaussian smearing of 0.01 eV extrapolated to zero, and a dipole correction. Spin is collinear, with a free moment. Each site and saddle is converged to 0.03 eV/Å on DFT's own forces, and each saddle's DFT curvature along its path is negative or nearly zero, unless a doubt says otherwise. Forces had an SCF tolerance of 1e-6 eV an atom, which is looser than the default. Each energy had the default, and the program's search for lower electronic states.", "rev-vdW-DF2": "Converged in the same way at its own lattice constant (+0.8%), with a cutoff of 420 eV. Its points began at r²SCAN+rVV10's, and it had no search of its own for other sites or paths.", "PBEsol": "Converged in the same way at its own lattice constant (+0.3%), with a cutoff of 420 eV. Its points began at r²SCAN+rVV10's, and it had no search of its own for other sites or paths.", "HSE06+D3(BJ)": "Single points on r²SCAN+rVV10's structures, at 420 eV, with the search for lower electronic states. D3 has its published weights, under which its coefficients can jump along a path, so the barriers are HSE06's without it. Only each route's highest saddle was repeated.", "search": "The learned potential PET-MAD-S v1.6.0 and then PET-OMat-S v1.0.0, corrected to this case's 70 r²SCAN+rVV10 points, proposed the structures. From 8 unlike places it found 8 sites and traced 12 paths between sites. Exchange with the surface's atoms isn't covered. Every energy here is DFT's, but which sites a saddle joins, and the stability of each point in other directions, rest on that corrected potential.", "left_out": "The energies have no zero-point or thermal part, and no spin–orbit coupling. The cell is neutral, and the surface has no defects but those named."}, "known_errors": ["Against 87 measured barriers on flat faces, mostly of metals, r²SCAN+rVV10's median error is 26% (0.08 eV), more often too high than too low, which misses our mark of 20%. Between cases that share an adatom or a substrate and differ by over 0.1 eV, it has the right order in 169 of 186 pairs, with a mean error of 47% of the mean difference. The measurements have errors too, and those of different laboratories sometimes differ severalfold. Only 9 of them aren't on metals (Ge(001), Si(001), TiO2(110), graphene), and there the median error is 31% (0.09 eV), or 26% in PBEsol.", "Against 26 measured adsorption energies of metal atoms, nearly all on metals, r²SCAN+rVV10's median error is 26% (0.53 eV; always guessing the measured median gives 15%), and it binds too strongly in 21. That misses our mark of 10%.", "A harder search from other starts, begun on another potential, was made for 10 random cases of this sort. It changed 1 of 8 barriers by over 0.03 eV (+0.03 eV), and 1 more had a value in only one of the searches. Rearranged structures are only met by chance, and it met one over 0.1 eV below the usual search's lowest in none of those cases. In one its lowest site was 0.4 eV (15%) higher.", "In 5 random cases on sheets, a wider cell changed barriers by a mean of 0.01 eV (2% of their mean size) and at most 0.02 eV, and adsorption energies by a mean of 0.03 eV (1% of their mean size) and at most 0.08 eV. In 1 case the larger cell gave no barrier."], "meanings": "An adsorption energy is from the clean slab and the free atom, and is negative where the atom binds. A barrier for hopping is the highest saddle on the lowest route that was found from the adatom's lowest site to a copy of it, less that site's energy. A structure counts as rearranged, and not as a site, if an atom of the slab has left its place, or if the adatom lies over 2 Å below where it would touch the slab from above (by covalent radii).", "doubts": ["Some of these results are doubtful; see the notes after them."], "energies_eV": {"barrier for hopping, in the easiest direction": {"r²SCAN+rVV10": 0.58, "rev-vdW-DF2": 0.8, "PBEsol": 0.794, "HSE06": 0.388}, "adsorption energy": {"r²SCAN+rVV10": -3.292, "rev-vdW-DF2": -3.851, "PBEsol": -4.301, "HSE06+D3(BJ)": -2.845}, "adsorption energy in the rearranged structure": {"r²SCAN+rVV10": -3.861}}, "agreement_between_methods": ["The barrier for hopping spans 0.412 eV among these 4 methods, or 64% of their mean size.", "The adsorption energy spans 1.456 eV among these 4 methods, or 41% of their mean size.", "They agree on the sign of each energy that more than one of them gives."], "routes_in_r²SCAN+rVV10": {"barrier for hopping, in the easiest direction": "Routes of this height span the whole plane. On the corrected potential one of them has 3 moves, of 1.7, 0.5 and 1.7 Å, and advances by (-1.8, -3.1) Å."}, "sites_and_saddles_in_r²SCAN+rVV10": {"lowest site": {"nearest_neighbours_A": "1 S at 2.11, 2 Pt at 2.54", "height_over_the_clean_slab's_outermost_atom_A": 0.53, "most_displaced_atom_of_the_slab": "S, by 1.24 Å, with its neighbours 1 Ru at 2.11, 1 Pt at 2.39 Å", "adatom's_Bader_charge_e": 0.62, "adatom's_Hirshfeld_moment_muB": 1.53, "cell's_moment_muB": 2.0, "highest_filled_and_lowest_empty_level_at_the_sampled_k_points_from_the_vacuum_eV": {"r²SCAN+rVV10": [-5.57, -4.91], "HSE06+D3(BJ)": [-5.97, -4.61]}, "atoms_around_the_adatom_A": "Ru 0.00 0.00 0.00; S -1.79 -1.03 0.43; Pt -1.06 1.47 -1.79; Pt 0.74 -1.65 -1.79; S 2.46 -0.61 -0.51; S 0.70 2.44 -0.51; S 0.66 0.38 -3.02; Pt 2.45 1.41 -1.81; Pt -2.93 -1.69 -1.57; S -2.84 2.44 -0.52; S 0.70 -3.68 -0.52; S -2.80 0.31 -2.83; S -1.13 -2.58 -2.83"}, "saddle of the hop": {"energy_over_the_lowest_site_eV": 0.58, "nearest_neighbours_A": "1 S at 2.14, 1 S at 2.43, 1 Pt at 2.58", "height_over_the_clean_slab's_outermost_atom_A": 0.88, "most_displaced_atom_of_the_slab": "S, by 0.96 Å, with its neighbours 1 Ru at 2.14, 1 Pt at 2.41 Å", "adatom's_Bader_charge_e": 0.57, "adatom's_Hirshfeld_moment_muB": 1.87, "cell's_moment_muB": 2.0, "highest_filled_and_lowest_empty_level_at_the_sampled_k_points_from_the_vacuum_eV": {"r²SCAN+rVV10": [-5.43, -4.81], "HSE06+D3(BJ)": [-5.74, -4.49]}, "adatom's_rough_share_of_the_motion_along_the_path": 0.81, "atoms_around_the_adatom_A": "Ru 0.00 0.00 0.00; S -1.06 -1.83 -0.33; S 0.83 2.09 -0.93; Pt -0.94 1.13 -2.12; S 2.47 -0.95 -0.79; Pt 0.76 -2.10 -2.01; S 0.72 -0.06 -3.29; Pt 2.55 1.02 -2.16; S -2.72 2.10 -0.88; Pt -2.78 -2.11 -2.00; S -2.66 -0.07 -3.19"}, "other site 1": {"energy_over_the_lowest_site_eV": 0.089, "place": "0.3 Å from the site above Pt", "nearest_neighbours_A": "1 S at 2.20, 2 S at 2.35, 1 Pt at 2.60", "height_over_the_clean_slab's_outermost_atom_A": 1.03, "most_displaced_atom_of_the_slab": "S, by 0.45 Å", "adatom's_Bader_charge_e": 0.53, "adatom's_Hirshfeld_moment_muB": 1.44, "cell's_moment_muB": 2.0, "highest_filled_and_lowest_empty_level_at_the_sampled_k_points_from_the_vacuum_eV": {"r²SCAN+rVV10": [-5.35, -4.78]}, "atoms_around_the_adatom_A": "Ru 0.00 0.00 0.00; S 0.00 -2.08 -0.71; S -1.66 1.26 -1.09; S 1.66 1.26 -1.09; Pt 0.00 0.43 -2.56; Pt -1.75 -2.79 -2.20; Pt 1.75 -2.79 -2.20; S -1.77 -0.80 -3.52; S 1.77 -0.80 -3.52; S 3.52 -1.76 -1.00; S -3.52 -1.76 -0.99; Pt -3.51 0.25 -2.26; Pt 3.51 0.25 -2.26"}, "rearranged structure": {"energy_over_the_lowest_site_eV": -0.568, "place": "beneath the surface", "nearest_neighbours_A": "2 S at 2.24, 1 S at 2.31, 1 S at 2.43, 1 Pt at 2.49", "height_over_the_clean_slab's_outermost_atom_A": -0.74, "most_displaced_atom_of_the_slab": "Pt, by 1.93 Å, with its neighbours 1 S at 2.23, 1 S at 2.28, 1 Ru at 2.49 Å", "adatom's_Bader_charge_e": 0.8, "adatom's_Hirshfeld_moment_muB": 0.83, "cell's_moment_muB": 2.0, "highest_filled_and_lowest_empty_level_at_the_sampled_k_points_from_the_vacuum_eV": {"r²SCAN+rVV10": [-5.8, -5.47]}, "atoms_around_the_adatom_A": "Ru 0.00 0.00 0.00; S -1.67 1.05 1.06; S 0.30 -2.08 0.76; S 2.00 0.93 0.69; S -1.46 -1.02 -1.65; Pt 0.82 0.14 -2.35; S 0.20 2.32 -2.02; Pt -3.27 -0.05 -0.34; Pt -1.51 2.95 -0.42; Pt -1.47 -3.12 -0.44; S 2.42 -1.39 -2.14; Pt 2.00 2.97 -0.55; Pt 2.04 -3.14 -0.55; Pt 3.78 -0.12 -0.58; S -3.24 -2.13 0.83; S 0.29 3.98 0.76; S -3.29 1.95 -1.62"}}, "clean_surface": {"band_edges_on_a_Γ_centred_3x3_mesh_from_the_vacuum_eV": {"r²SCAN+rVV10": [-6.68, -4.6], "HSE06+D3(BJ)": [-7.04, -4.33]}, "the_same_at_the_k_points_of_the_adatom's_runs,_which_can_miss_the_edges": {"r²SCAN+rVV10": [-6.68, -4.6], "HSE06+D3(BJ)": [-7.08, -4.33]}}, "free_atom": {"moment_muB": {"r²SCAN+rVV10": 4.0, "rev-vdW-DF2": 4.0, "PBEsol": 4.0, "HSE06+D3(BJ)": 4.0}}, "notes_on_the_results": {"doubts": ["r²SCAN+rVV10 converged on a lower minimum than the one given, which the search's last paths don't include, so it may have missed a lower site.", "The search met a structure in which the atom has gone beneath the surface, or displaced or reacted with its atoms, and which is 0.57 eV lower in r²SCAN+rVV10. So any barriers are those of a metastable adatom, and the barrier to that structure, which wasn't calculated, may be lower.", "In r²SCAN+rVV10 a path between sites that is lower than the hop leads down into a rearranged structure, on the corrected potential. It wasn't counted as a hop, so the atom may well sink or react before it hops, and no rates are given.", "In rev-vdW-DF2 and PBEsol the spin differs between a site and its saddle. The barrier assumes that it changes freely, and a crossing of the two states elsewhere on the path could lie higher.", "The methods give the adatom unlike spins at its lowest site, with 1.5 μB in r²SCAN+rVV10, 0.0 μB in rev-vdW-DF2, 0.0 μB in PBEsol and 1.7 μB in HSE06+D3(BJ)."]}, "run_times": ["r²SCAN+rVV10 scan of a sheet's lattice constant in the DFT code (3 atoms): 19 s on 8 vCPUs (AMD EPYC).", "r²SCAN+rVV10 relaxation of a clean slab (48 atoms): 124 s on 16 vCPUs (AMD EPYC).", "search for sites and paths on the learned potential PET-MAD-S v1.6.0 (49 atoms): 70 s on 8 vCPUs (Intel Xeon).", "r²SCAN+rVV10 single points that steer the search in the DFT code, 11 runs (49 atoms): 208 to 602 s each on 16 vCPUs (AMD EPYC 9755, Intel Xeon, Intel Xeon 6975P-C, Intel Xeon Platinum 8259CL).", "search for sites and paths on the learned potential PET-OMat-S v1.0.0, corrected to the DFT points so far, 3 runs (49 atoms): 974 to 2,129 s each on 8 vCPUs (AMD EPYC, Intel Xeon).", "r²SCAN+rVV10 points that settle a minimum, and its search for lower states, in the DFT code, 4 runs (49 atoms): 289 to 1,471 s each on 16 vCPUs (AMD EPYC, Intel Xeon).", "r²SCAN+rVV10 points that settle a saddle, and its search for lower states, in the DFT code, 3 runs (49 atoms): 761 to 4,657 s each on 16 vCPUs (Intel Xeon).", "search for sites and paths on the learned potential PET-OMat-S v1.0.0, corrected to the DFT points so far, 2 runs (49 atoms): 793 to 1,666 s each on 16 vCPUs (AMD EPYC, Intel Xeon).", "r²SCAN+rVV10 single point of a clean slab, with the search for lower states, in the DFT code (48 atoms): 245 s on 16 vCPUs (AMD EPYC 9755).", "r²SCAN+rVV10 states of a free atom in the DFT code (1 atoms): 60 s on 8 vCPUs (AMD EPYC).", "r²SCAN+rVV10 single point of a clean slab, for its band edges, in the DFT code (48 atoms): 8 s on one H100.", "r²SCAN+rVV10 single points for the adatom's vibrations in the DFT code, 2 runs (49 atoms): 345 to 896 s each on 16 vCPUs (AMD EPYC, Intel Xeon).", "rev-vdW-DF2 scan of a sheet's lattice constant in the DFT code (3 atoms): 51 s on 8 vCPUs (Intel Xeon).", "rev-vdW-DF2 relaxation of a clean slab, 2 runs (48 atoms): 15 to 245 s each on 16 vCPUs (Intel Xeon).", "rev-vdW-DF2 single point of a clean slab, with the search for lower states, in the DFT code (48 atoms): 75 s on 16 vCPUs (AMD EPYC 9755).", "rev-vdW-DF2 states of a free atom in the DFT code (1 atoms): 24 s on 8 vCPUs (AMD EPYC).", "rev-vdW-DF2 points that settle a minimum, and its search for lower states, in the DFT code, 2 runs (49 atoms): 181 to 400 s each on 16 vCPUs (AMD EPYC, Intel Xeon).", "rev-vdW-DF2 points that settle a saddle, and its search for lower states, in the DFT code (49 atoms): 320 s on 16 vCPUs (AMD EPYC).", "PBEsol scan of a sheet's lattice constant in the DFT code (3 atoms): 34 s on 8 vCPUs (Intel Xeon).", "PBEsol relaxation of a clean slab, 2 runs (48 atoms): 13 to 53 s each on 16 vCPUs (AMD EPYC, Intel Xeon).", "PBEsol single point of a clean slab, with the search for lower states, in the DFT code (48 atoms): 61 s on 16 vCPUs (AMD EPYC 9755).", "PBEsol states of a free atom in the DFT code (1 atoms): 14 s on 8 vCPUs (AMD EPYC).", "PBEsol points that settle a minimum, and its search for lower states, in the DFT code, 2 runs (49 atoms): 230 to 253 s each on 16 vCPUs (AMD EPYC, Intel Xeon).", "PBEsol points that settle a saddle, and its search for lower states, in the DFT code (49 atoms): 325 s on 16 vCPUs (Intel Xeon).", "HSE06+D3(BJ) single point of a clean slab, with the search for lower states, in the DFT code (48 atoms): 33 s on one H100.", "HSE06+D3(BJ) states of a free atom in the DFT code (1 atoms): 29 s on 8 vCPUs (AMD EPYC).", "HSE06+D3(BJ) single point of a clean slab, for its band edges, in the DFT code (48 atoms): 9 s on one H100.", "HSE06+D3(BJ) single points, with the search for lower states, in the DFT code (49 atoms): 71 s on one H100."]}